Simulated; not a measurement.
{"formula": "CuPt2Se4", "space_group": "Fd-3m", "property": "optical response and colour of a metal", "method": {"name": "r²SCAN", "program": "dft", "known_error": "In our tests on 21 metals, its reflectance near 633 nm missed the measured one by 4 percentage points in the median, but by 19 to 28 in copper, TiN and AuAl₂, and in an earlier test by 38 in VN."}, "notes": ["The spectrum is that of independent particles, without local fields or spin–orbit coupling. The free electrons' damping isn't calculated, but taken as 0.1 eV. The transitions between bands are smeared by 0.1 eV, and their lifetimes, which would smooth peaks and dips, are left out.", "A reflectance is a flat surface's at normal incidence, and the colour is that of its mirror reflection in daylight. They and ε are means over polarisations. The film is free-standing and has that mean ε, and the sunlight is AM1.5G. The sphere is far smaller than the wavelength, and a value for a range is a mean over photon energy.", "The lowest plasmon is taken as the first energy at which ε₁ rises through zero with an ε₂ under 2, or under 5 if that zero is sharp. The strongest peak of energy loss can lie far higher. Over 8 eV ε₁ often grazes zero, so the plasmon can be many eV wide, and another zero could have counted. Its energy hasn't been tested against measurement."], "caution": "The crystal's structure or ground state is in some doubt; see the notes after the results.", "values": {"unscreened_plasma_energy_of_free_electrons_eV": 3.24, "lowest_plasmon_eV": 19.95, "interband_onset_eV": null, "reflectance_percent": {"450 nm": 52, "550 nm": 46, "633 nm": 43, "650 nm": 43}, "permittivity_at_633_nm": {"ε1": 7.9, "ε2": 15}, "interband_ε2": {"0.5 eV": 22, "0.75 eV": 13, "1 eV": 4.9, "1.25 eV": 8.9, "1.5 eV": 12, "2 eV": 14, "3 eV": 8.4, "5 eV": 6.6}, "colour_CIELAB": {"L*": 74, "a*": -3, "b*": -5, "C*": 6}, "sunlight_absorbed_by_an_opaque_piece_percent": 54, "daylight_through_a_10_nm_film_percent": 26, "absorption_of_a_small_sphere_in_water_um2_per_um3": {"400 to 700 nm": 16, "700 to 1350 nm": 6.4}, "mean_interband_ε2_from_800_to_2500_nm": 11}, "structure": {"origin_choice": 2, "cell": {"a": 10.481}, "sites": [["Cu", "8a", 0.125, 0.125, 0.125], ["Pt", "16d", 0.5, 0.5, 0.5], ["Se", "32e", 0.2587, 0.2587, 0.2587]], "relaxed_in": "r²SCAN", "starting_structure": "a calculated one from the Alexandria database"}, "ground_state": {"method": "r²SCAN", "program": "dft", "energy_above_hull_meV_per_atom": 45, "magnetic_order": "none"}, "notes_on_the_results": {"notes": ["The mean ε₁ first rises through zero at 0.98 eV, but with an ε₂ of 6.1 that is too damped to count as a plasmon. The lowest zero that is sharp, or has little loss, is the plasmon at 19.95 eV.", "Up to 8 eV, the mean ε₂ of the transitions between bands has local peaks of 20 at 2.4 eV and 8.4 at 5.5 eV. It is already over 1 at 0.3 eV, the lowest energy that is looked at, so no onset is given. A clear window, in which it stays under 1 just above the plasmon, is looked for only where the plasmon lies under 5 eV.", "Between 0.5 and 5 eV, a small sphere of it in water absorbs with its most prominent peak at 3.84 eV, where its cross-section for each volume is 48 μm² per μm³ and ε is 0.22 + 6.3i. The sphere's plasmon needs ε₁ near −3.5 and a small ε₂.", "The remaining notes are on the crystal's structure and ground state.", "Another structure of this formula, one built by analogy with a form of CuPt₂S₄, in space group P2/m, lies 30 meV per atom below the crystal."]}, "run_times": {"this_property": ["r²SCAN single point with independent-particle optics (14 atoms, 6×6×6 k-mesh, 225 bands, k·p interpolation between the k-points): 2.1 min on 4 vCPUs (Intel Xeon)."]}}